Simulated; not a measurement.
{"formula": "Sc3AlC3", "space_group": "Pmma", "property": "Bader charges", "method": {"name": "r²SCAN, with Bader's analysis of the density", "program": "our DFT code", "known_error": "In our tests on over 100 crystals, our DFT code's and VASP's mean charges of an element differed by 0.01 e in the median, and by about 0.3 e at most, in perchlorates, where our DFT code's match a calculation with all the electrons."}, "notes": ["Sites are numbered by element in the order of the structure's list, and are given only where an element's atoms differ by 0.05 e or more.", "A Bader charge is not an oxidation state: in a salt it's usually smaller, and in an alloy it also counts how the atoms share the space.", "Our own script averages the atoms' charges, and gives any maximum of the density on a bond between two like atoms of a non-metal or metalloid to those atoms.", "Electrons between the atoms, as in an electride, count as an atom's unless the density has a maximum there."], "values": {"mean_charges_e": {"Sc": 1.65, "Al": -0.24, "C": -1.57}, "charges_of_unlike_sites_e": {"Sc1": 1.75, "Sc2": 1.6, "C1": -2.44, "C2": -1.14}, "mean_basin_volumes_Å3": {"Sc": 11.0, "Al": 23.7, "C": 15.3}}, "structure": {"cell": {"a": 6.499, "b": 3.3, "c": 9.563}, "sites": [["Sc", "2e", 0.25, 0, 0.0469], ["Sc", "4j", 0.012, 0.5, 0.2947], ["Al", "2e", 0.25, 0, 0.4996], ["C", "2e", 0.25, 0, 0.2906], ["C", "4j", 0.0125, 0.5, 0.9316]], "relaxed_in": "r²SCAN", "starting_structure": "a calculated one, made by putting other elements into a structure from the Materials Project or the Crystallography Open Database and relaxing it with the learned potential PET-OMat"}, "ground_state": {"method": "r²SCAN", "program": "our DFT code", "energy_above_hull_meV_per_atom": 66, "magnetic_order": "none"}, "run_times": {"this_property": ["Our DFT code, r²SCAN single point with Bader charges (14 atoms, 432 k-points): 12 s on 16 vCPUs (AMD EPYC)."]}}